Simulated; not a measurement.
{"material": "amorphous SiO₂/largely crystalline HfO₂ with an oxide layer of 75% W and 25% Nb", "family": "dipole layers between amorphous silica and largely crystalline hafnia", "design": {"dopant": "W", "codopant": "Nb", "share": 25}, "added_cations_1e14_per_cm2": {"Nb": 1.81, "W": 5.44}, "method": "Learned potentials made this structure. NEP89 quenched the two films, and PET-MAD relaxed them, and then, with every mass set to 25 u, melted the middle of the stack at 5000 K, held it at 3200 K for 4.5 ps, cooled it to 1400 K in 9 ps and then to 100 K, and relaxed it. r²SCAN at 500 eV (PAW, Γ point, dipole correction) then relaxed it for up to 12 steps, towards 0.12 eV/Å. Atoms tagged 0 stayed where the potentials put them, and those tagged 2 moved as one body. The undoped stacks' and crystalline oxides' values were calculated beforehand in the DFT code, with the same PAW files. A threshold shift is the vacuum step of a blank, which is the same stack with a layer of HfO₂, less this stack's.", "check_against_measurements": "This method missed its check: for six elements, differences between mean shifts were 0.32 V off, where 0.25 was allowed and predicting no change gives 0.44. That supports a large change's direction, and not its size. The other quantities are unchecked. No measured shift was compared for Nb. No measured shift was compared for W.", "limits": "There is no silicon channel, gate metal or fixed charge, and the layer was put at the interface by hand. The potentials have no explicit long-range electrostatics. PET-MAD's energies favour large dipoles more than r²SCAN's do, so it probably exaggerates differences between layers. The slab's free faces can set its gap. The melt's height is fixed by an assumed volume for each oxide, which the added thickness mostly repeats.", "note": "This is one small glass. Its step scatters from glass to glass by 0.6 to 1.2 V, depending on the layer, so only the mean of many is a prediction. A state's shares are as the DFT code divides it among the atoms, and another division would give other shares.", "zero_of_the_shifts": "The blank only adds HfO₂ to HfO₂, which should shift nothing, yet its vacuum step lies 0.26 ± 0.05 V from that of the stack with no layer, for an unknown cause. So the zero of these shifts is unsure by about that much, and those from the blank were mostly more negative than the measured ones. This layer's mean shift is negative from the blank and positive from the stack with no layer, so the calculation doesn't show which way it moves a threshold.", "threshold_shift_of_all_cells_V": {"mean": -0.154, "standard_error": 0.077, "cells": 127, "mean_from_the_stack_with_no_layer": 0.11}, "r2SCAN": {"vacuum_step_hafnia_less_silica_eV": -2.503, "slab_gap_eV": 2.726, "highest_filled_state_shares": {"O": 0.96, "Si": 0.03, "Hf": 0.0, "W": 0.0, "Nb": 0.0}, "lowest_empty_state_shares": {"O": 0.37, "Si": 0.0, "Hf": 0.06, "W": 0.57, "Nb": 0.0}, "threshold_shift_V": 0.877, "largest_force_left_eV_per_angstrom": 0.106, "dopants": {"Nb": {"effective_coordination_number": 4.47, "oxygen_bond_angstrom": 1.9, "share_of_its_oxygens_on_Si": 0.3, "share_of_its_oxygens_on_Hf": 0.4}, "W": {"effective_coordination_number": 4.41, "oxygen_bond_angstrom": 1.823, "share_of_its_oxygens_on_Si": 0.04, "share_of_its_oxygens_on_Hf": 0.74}}, "Si_O_Si_bridges": 45, "oxygens_on_one_Si": 6, "O_O_bonds": 0}, "structure_from_the_learned_potentials": {"cell_angstrom": [10.5, 10.5, 31.0], "elements": "O Si O O O O O O O O O O O Si Si Si O O Si Si O O O O Si Si O Si Si O Si O Si O O O O Si O Si Si O O O Si O O O O O Si O O O O O O O Si O Si O Si O O Si Si Si Si O O O O Hf O O O Hf O O O Hf O O Hf O O Hf Hf O O Hf O O O O Hf O O O O Hf Hf O Hf O Hf Hf O Hf O O O Hf O O Hf O O Hf O O O Hf Hf O Hf O O O O Hf Hf O O Hf O O O O O Hf O O O W O W O O O O O O O W O O W O O O W Nb O W O O O O O O O Nb O", "tags": "1001100011101111001100100000111001101100011111010110100111100001110011001211212221112211222111111221212222212112122211212211211122122112211122211111111111111111111111111111111", "positions_angstrom": [[8.607, 9.29, 12.746], [8.002, 7.991, 6.305], [7.133, 3.147, 7.676], [7.83, 6.635, 9.696], [1.431, 4.395, 10.729], [8.863, 3.274, 5.768], [6.727, 7.056, 5.918], [1.797, 2.548, 8.755], [9.936, 7.058, 12.068], [4.161, 5.195, 12.921], [2.848, 6.472, 11.138], [3.029, 1.208, 6.841], [0.626, 9.351, 11.787], [8.255, 0.226, 13.425], [0.588, 3.44, 11.754], [2.968, 6.307, 12.75], [7.755, 9.486, 5.643], [6.931, 1.698, 5.419], [5.043, 4.636, 11.657], [4.145, 0.095, 11.967], [6.109, 5.636, 8.051], [7.339, 0.576, 7.779], [10.392, 2.386, 10.743], [2.779, 5.827, 8.656], [5.842, 5.8, 6.464], [6.678, 1.872, 8.546], [9.803, 2.257, 8.224], [6.895, 0.259, 6.221], [4.119, 8.795, 9.689], [1.523, 5.832, 13.344], [10.428, 5.889, 13.061], [10.271, 7.116, 8.436], [10.006, 3.238, 6.905], [2.621, 0.361, 11.442], [6.114, 3.522, 12.114], [5.298, 10.439, 6.223], [5.907, 5.764, 10.911], [6.385, 2.03, 11.563], [10.113, 4.796, 7.351], [2.876, 5.554, 7.057], [8.895, 7.682, 9.094], [7.066, 2.046, 10.086], [10.006, 4.439, 12.473], [4.751, 9.382, 11.054], [9.691, 8.621, 11.751], [1.298, 2.566, 12.924], [8.03, 8.326, 7.89], [3.988, 4.181, 10.478], [1.516, 6.285, 6.472], [7.884, 1.454, 17.651], [1.614, 9.906, 10.621], [4.183, 9.732, 8.388], [7.326, 1.16, 12.522], [0.881, 2.665, 6.256], [4.234, 6.1, 6.333], [9.191, 8.767, 10.227], [5.975, 3.496, 17.083], [2.486, 8.735, 9.907], [2.731, 5.177, 10.16], [3.01, 3.944, 6.863], [10.464, 6.344, 7.012], [6.355, 4.455, 5.649], [4.367, 0.51, 7.426], [5.531, 0.588, 16.968], [0.766, 0.26, 9.512], [6.228, 6.416, 9.48], [2.219, 2.569, 7.175], [7.271, 3.165, 6.063], [0.427, 1.838, 9.325], [5.098, 7.571, 9.306], [9.401, 7.14, 6.006], [5.075, 1.674, 8.329], [4.281, 10.305, 13.522], [9.181, 10.15, 25.153], [0.513, 9.821, 18.167], [9.119, 7.453, 19.885], [5.681, 8.686, 23.76], [2.16, 6.529, 21.311], [2.181, 0.909, 23.573], [2.182, 3.434, 23.761], [7.432, 0.943, 25.529], [9.044, 6.197, 21.469], [4.99, 4.685, 19.965], [4.374, 5.938, 17.158], [7.43, 7.568, 24.05], [3.93, 6.194, 25.521], [9.25, 1.971, 19.949], [2.13, 0.979, 21.465], [2.182, 10.151, 25.154], [3.932, 9.002, 25.581], [9.179, 0.904, 23.57], [7.423, 8.716, 19.911], [7.572, 2.186, 21.948], [7.357, 7.37, 21.866], [7.261, 8.992, 17.838], [7.484, 6.066, 17.103], [5.721, 6.032, 21.358], [3.932, 0.944, 25.524], [2.182, 8.684, 23.762], [6.849, 5.373, 14.382], [5.682, 6.16, 23.568], [0.316, 8.673, 19.714], [3.931, 2.319, 24.054], [9.181, 3.429, 23.765], [5.681, 4.903, 25.15], [7.428, 3.754, 25.58], [3.93, 7.57, 24.051], [9.834, 0.953, 18.039], [7.43, 9.002, 25.576], [3.264, 9.056, 14.794], [0.493, 10.088, 21.224], [0.432, 3.751, 25.58], [3.98, 2.133, 21.79], [5.682, 10.152, 25.153], [9.183, 8.681, 23.762], [0.428, 6.192, 25.53], [9.27, 0.614, 21.481], [3.964, 10.138, 21.697], [9.185, 6.153, 23.569], [5.914, 5.396, 18.137], [2.176, 6.158, 23.571], [3.932, 3.753, 25.579], [5.003, 8.764, 15.804], [2.564, 6.644, 17.58], [0.431, 7.564, 24.055], [7.548, 4.107, 19.004], [5.712, 0.782, 21.44], [6.289, 6.889, 19.606], [0.432, 9.0, 25.581], [7.431, 6.195, 25.521], [9.684, 0.979, 13.532], [2.181, 4.902, 25.153], [7.43, 2.316, 24.055], [0.318, 7.134, 21.924], [2.32, 7.958, 16.201], [0.432, 2.316, 24.054], [5.681, 3.436, 23.759], [2.642, 4.447, 18.382], [7.425, 10.085, 21.579], [0.407, 1.939, 22.043], [5.684, 0.91, 23.572], [9.181, 4.901, 25.153], [0.429, 0.941, 25.525], [9.013, 10.002, 19.631], [9.643, 4.418, 20.728], [0.13, 4.009, 16.612], [8.987, 4.282, 15.99], [8.139, 3.382, 20.481], [5.583, 9.764, 19.868], [3.744, 7.992, 18.702], [3.298, 7.707, 13.421], [2.689, 4.661, 21.106], [1.94, 2.353, 19.989], [2.245, 8.55, 20.762], [1.842, 0.068, 14.666], [3.27, 3.531, 19.714], [7.561, 0.02, 14.879], [4.921, 1.411, 11.483], [3.732, 9.296, 19.932], [1.206, 3.253, 15.403], [4.06, 7.114, 21.824], [6.523, 1.882, 19.84], [6.136, 1.948, 17.939], [6.661, 9.394, 16.147], [4.382, 2.342, 18.798], [8.017, 6.104, 15.355], [2.863, 0.164, 19.329], [0.791, 5.609, 16.927], [7.365, 4.78, 21.608], [1.393, 6.812, 19.355], [7.601, 7.89, 15.254], [10.24, 1.224, 16.113], [0.07, 2.947, 18.046], [0.723, 1.47, 14.465], [9.675, 6.212, 14.468]]}, "structure_after_r2SCAN": {"cell_angstrom": [10.5, 10.5, 31.0], "elements": "O Si O O O O O O O O O O O Si Si Si O O Si Si O O O O Si Si O Si Si O Si O Si O O O O Si O Si Si O O O Si O O O O O Si O O O O O O O Si O Si O Si O O Si Si Si Si O O O O Hf O O O Hf O O O Hf O O Hf O O Hf Hf O O Hf O O O O Hf O O O O Hf Hf O Hf O Hf Hf O Hf O O O Hf O O Hf O O Hf O O O Hf Hf O Hf O O O O Hf Hf O O Hf O O O O O Hf O O O W O W O O O O O O O W O O W O O O W Nb O W O O O O O O O Nb O", "tags": "1001100011101111001100100000111001101100011111010110100111100001110011001211212221112211222111111221212222212112122211212211211122122112211122211111111111111111111111111111111", "positions_angstrom": [[8.701, 9.39, 12.758], [8.002, 7.991, 6.305], [7.133, 3.147, 7.676], [7.842, 6.637, 9.706], [1.434, 4.528, 10.726], [8.863, 3.274, 5.768], [6.727, 7.056, 5.918], [1.797, 2.548, 8.755], [9.989, 7.113, 12.031], [4.26, 5.253, 12.955], [2.984, 6.537, 11.153], [3.029, 1.208, 6.841], [0.676, 9.399, 11.791], [8.43, 0.348, 13.427], [0.637, 3.54, 11.743], [3.1, 6.393, 12.772], [7.755, 9.486, 5.643], [6.931, 1.698, 5.419], [5.081, 4.654, 11.668], [4.234, 0.123, 11.918], [6.109, 5.636, 8.051], [7.339, 0.576, 7.779], [10.421, 2.484, 10.75], [2.779, 5.827, 8.656], [5.842, 5.8, 6.464], [6.678, 1.872, 8.546], [9.803, 2.257, 8.224], [6.895, 0.259, 6.221], [4.13, 8.789, 9.678], [1.631, 5.941, 13.314], [10.54, 5.997, 13.048], [10.271, 7.116, 8.436], [10.006, 3.238, 6.905], [2.7, 0.401, 11.433], [6.156, 3.544, 12.126], [5.298, 10.439, 6.223], [5.928, 5.767, 10.894], [6.488, 2.072, 11.556], [10.113, 4.796, 7.351], [2.876, 5.554, 7.057], [8.895, 7.682, 9.094], [7.132, 2.079, 10.068], [10.092, 4.519, 12.55], [4.781, 9.368, 11.04], [9.739, 8.681, 11.729], [1.426, 2.675, 12.874], [8.03, 8.326, 7.89], [3.986, 4.193, 10.529], [1.516, 6.285, 6.472], [8.288, 1.799, 17.793], [1.661, 9.957, 10.628], [4.183, 9.732, 8.388], [7.494, 1.283, 12.53], [0.881, 2.665, 6.256], [4.234, 6.1, 6.333], [9.196, 8.79, 10.219], [6.372, 3.824, 17.276], [2.496, 8.761, 9.917], [2.778, 5.24, 10.176], [3.01, 3.944, 6.863], [10.464, 6.344, 7.012], [6.355, 4.455, 5.649], [4.367, 0.51, 7.426], [5.928, 0.907, 17.103], [0.768, 0.306, 9.561], [6.243, 6.424, 9.465], [2.219, 2.569, 7.175], [7.271, 3.165, 6.063], [0.424, 1.877, 9.336], [5.107, 7.57, 9.291], [9.401, 7.14, 6.006], [5.075, 1.674, 8.329], [4.424, 10.38, 13.478], [9.631, 10.559, 25.283], [0.934, 10.176, 18.259], [9.552, 7.841, 20.015], [6.131, 9.096, 23.89], [2.608, 6.925, 21.442], [2.631, 1.319, 23.703], [2.632, 3.844, 23.891], [7.882, 1.353, 25.659], [9.492, 6.596, 21.598], [5.506, 5.021, 20.128], [4.876, 6.361, 17.317], [7.88, 7.977, 24.179], [4.38, 6.604, 25.651], [9.718, 2.352, 20.057], [2.545, 1.36, 21.6], [2.632, 10.561, 25.284], [4.382, 9.412, 25.711], [9.629, 1.313, 23.7], [7.839, 9.094, 19.992], [8.055, 2.577, 22.082], [7.8, 7.754, 22.005], [7.589, 9.304, 17.942], [8.013, 6.336, 17.316], [6.17, 6.416, 21.503], [4.382, 1.353, 25.654], [2.632, 9.094, 23.892], [7.1, 5.494, 14.711], [6.132, 6.57, 23.698], [0.75, 9.051, 19.817], [4.381, 2.728, 24.184], [9.631, 3.839, 23.895], [6.131, 5.313, 25.28], [7.878, 4.163, 25.71], [4.38, 7.98, 24.181], [10.245, 1.296, 18.115], [7.88, 9.411, 25.706], [3.474, 9.203, 14.809], [0.923, 10.5, 21.31], [0.883, 4.16, 25.71], [4.432, 2.55, 21.908], [6.132, 10.562, 25.283], [9.633, 9.09, 23.892], [0.879, 6.601, 25.66], [9.687, 0.997, 21.596], [4.389, 10.535, 21.837], [9.635, 6.563, 23.699], [6.379, 5.733, 18.299], [2.626, 6.568, 23.701], [4.382, 4.163, 25.709], [5.223, 9.119, 15.873], [3.008, 6.93, 17.722], [0.881, 7.974, 24.185], [8.061, 4.471, 19.134], [6.155, 1.168, 21.563], [6.733, 7.253, 19.75], [0.882, 9.41, 25.711], [7.881, 6.604, 25.651], [9.876, 1.053, 13.592], [2.631, 5.312, 25.283], [7.88, 2.726, 24.185], [0.763, 7.529, 22.052], [2.628, 8.191, 16.343], [0.882, 2.725, 24.184], [6.131, 3.846, 23.889], [3.194, 4.802, 18.575], [7.854, 10.471, 21.702], [0.84, 2.327, 22.18], [6.134, 1.32, 23.702], [9.631, 5.311, 25.283], [0.879, 1.351, 25.655], [9.433, 10.376, 19.74], [10.13, 4.815, 20.882], [0.611, 4.195, 16.618], [9.444, 4.544, 16.102], [8.638, 3.775, 20.618], [5.999, 10.16, 20.003], [4.135, 8.374, 18.836], [3.447, 7.759, 13.518], [3.22, 5.077, 21.286], [2.381, 2.761, 20.168], [2.653, 8.938, 20.909], [2.038, 0.217, 14.695], [3.766, 3.88, 19.93], [7.762, 0.2, 14.909], [5.052, 1.404, 11.436], [4.152, 9.663, 20.073], [1.584, 3.408, 15.338], [4.518, 7.548, 21.931], [7.0, 2.243, 19.983], [6.542, 2.257, 18.09], [6.905, 9.654, 16.24], [4.824, 2.635, 19.019], [8.327, 6.33, 15.516], [3.266, 0.518, 19.463], [1.373, 5.75, 16.936], [7.824, 5.166, 21.731], [1.833, 7.174, 19.476], [7.793, 8.084, 15.406], [10.513, 1.547, 16.165], [0.634, 3.186, 18.103], [0.935, 1.628, 14.456], [9.873, 6.439, 14.472]]}, "run_times": ["melt and quench of 2 cells with the learned potential PET-MAD, 64 runs (175 atoms): 2,221 to 6,387 s each on 4 vCPUs (AMD EPYC, Intel Xeon).", "r²SCAN relaxation, 128 runs (175 atoms): 112 to 1,471 s each on 16 vCPUs (AMD EPYC, Intel Xeon).", "HSE06 single point, 4 runs (175 atoms): 628 to 1,194 s each on 16 vCPUs (AMD EPYC, Intel Xeon)."]}